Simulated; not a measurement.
{"formula": "La2Fe3CoSi4", "space_group": "P-4m2", "property": "altermagnetism and spin splitting", "method": {"name": "r²SCAN", "program": "dft", "known_error": "Its classing of a given order agreed with a second analysis for all 137 antiferromagnets in our tests, so it is as sure as the calculated order and structure."}, "notes": ["These values belong to the calculated collinear order, which may well not be the real one, and another order would have others.", "The remaining notes are on the crystal's structure and ground state.", "r²SCAN puts the magnetic metals Cr, Fe and Co too low in energy beside many of their compounds, so one that has been made can seem unstable, most of all where that element is among its competing phases.", "r²SCAN can give a metal moments that are too large, or that the real one lacks, and can choose the wrong order."], "caution": "The crystal's structure or ground state is in some doubt; see the notes after the results.", "values": {"is_altermagnet": false, "largest_spin_moment_within_a_sphere_μB": 2.45}, "structure": {"cell": {"a": 4.094, "c": 10.074}, "sites": [["La", "2g", 0, 0.5, 0.2527], ["Fe", "1a", 0, 0, 0], ["Fe", "1b", 0.5, 0.5, 0], ["Fe", "1c", 0.5, 0.5, 0.5], ["Co", "1d", 0, 0, 0.5], ["Si", "2g", 0, 0.5, 0.6109], ["Si", "2g", 0, 0.5, 0.8792]], "relaxed_in": "r²SCAN", "starting_structure": "a guess, made by putting other elements into another crystal's structure, and relaxing or resizing it with learned potentials"}, "ground_state": {"method": "r²SCAN", "program": "dft", "energy_above_hull_meV_per_atom": 38, "magnetic_order": "antiferromagnetic"}, "notes_on_the_results": {"notes": ["In the calculated order, spins are opposed in half of the Co–Fe3 pairs at 2.89 Å and in half of the Fe1–Fe2 pairs at 2.89 Å. An element's sites are numbered as they come in the structure. The real crystal's pattern can be another.", "It isn't an altermagnet, since a translation takes one spin's atoms to the other's, which makes the two spins' bands the same at every k-point. None of the orders that were searched is one.", "The remaining notes are on the crystal's structure and ground state.", "In its magnetic order, a distortion strains the crystal by up to 1.0%, which is averaged out in the structure that is given."]}}